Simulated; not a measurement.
{"formula": "ScRu4Sn6", "space_group": "I-42m", "property": "Mössbauer parameters", "of": {"nucleus": "99Ru"}, "method": {"name": "r²SCAN", "program": "dft", "known_error": "In our tests its isomer shifts missed 11 measured ones by 0.06 mm/s on average, of a range of 1.9."}, "notes": ["The parameters are for atoms at rest. Velocities are for the γ ray of 89.4 keV. The coupling is eQVzz, for the excited level's tabulated quadrupole moment Q of +231 mb (Stone, IAEA, INDC(NDS)-0833, 2021).", "The isomer shift is against Ru metal, from the density at the nucleus by a straight line that is fitted to the measured shifts of 11 sites. Four of those are complex ions, which we calculated in salts of our own choice. We haven't compared this nucleus's calculated couplings with measured ones.", "Spin–orbit coupling is left out, which can move the gradients at and beside Sn. In our tests it moved some heavy elements' by next to nothing, and Bi's in Bi₂Se₃ by over half."], "values": {"sites": {"Ru": {"isomer_shift_mm_per_s": -0.5, "quadrupole_coupling_mm_per_s": 0.5, "Vzz_1e21_V_per_m2": 6.41, "asymmetry": 0.4, "Vzz_axis": "at 87° to its shortest bond (to Sn)"}}}, "structure": {"cell": {"a": 6.817, "c": 9.796}, "sites": [["Sc", "2a", 0, 0, 0], ["Ru", "8i", 0.1775, 0.1775, 0.4248], ["Sn", "4c", 0, 0.5, 0], ["Sn", "8i", 0.1695, 0.1695, 0.7098]], "relaxed_in": "r²SCAN", "starting_structure": "a calculated one from the Alexandria database"}, "ground_state": {"method": "r²SCAN", "program": "dft", "energy_above_hull_meV_per_atom": 58, "magnetic_order": "none"}, "notes_on_the_results": {"notes": ["By Löwdin's projections, Ru's d orbitals hold 7.63 electrons, and dxy + dx²−y² − (dxz + dyz)/2 − dz² is −0.05, with z along the axis of Vzz. These counts move charge from anions to cations, so they compare only between sites with like neighbours, and to about 0.03 electron. A positive imbalance makes Vzz more positive, but uneven p orbitals, which aren't counted, often outweigh it."]}, "run_times": {"this_property": ["r²SCAN single point with electric field gradients (11 atoms, 800 k-points): 12 s on 16 vCPUs (Intel Xeon).", "r²SCAN single point with electric field gradients (11 atoms, 400 k-points): 27 s on 4 vCPUs (AMD EPYC).", "r²SCAN single point (11 atoms, 400 k-points): 74 s on 4 vCPUs (Intel Xeon).", "Together these used 9.9 vCPU-minutes."]}}